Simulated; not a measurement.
{"formula": "Ni8GaP2", "space_group": "P-1", "property": "plasma frequency and Fermi velocity", "method": {"name": "r²SCAN", "program": "The DFT code and BoltzTraP2 26.3.1", "known_error": "In our tests on 28 metals, its plasma frequencies missed the measured ones by 13% in the median and were mostly too high, most of all in the magnets Fe and FeSn, at 1.7 and 2.6 times the measured."}, "notes": ["BoltzTraP2 interpolated the bands from 2626 irreducible k-points. The sums over the Fermi surface are at 300 K, without spin–orbit coupling. The plasma frequency is Drude's, unscreened. All electrons are taken to have one mean free path λ, which isn't calculated. Correlations that make electrons heavier are left out."], "structure": {"cell": {"a": 4.325, "b": 4.91, "c": 6.421, "alpha": 109.91, "beta": 104.7, "gamma": 97.61}, "sites": [["Ni", "2i", 0.1496, 0.8997, 0.3572], ["Ni", "2i", 0.2043, 0.4249, 0.3762], ["Ni", "2i", 0.2485, 0.5794, 0.9752], ["Ni", "2i", 0.3856, 0.8986, 0.7664], ["Ga", "1a", 0, 0, 0], ["P", "2i", 0.3831, 0.3116, 0.6801]], "relaxed_in": "r²SCAN", "starting_structure": "a calculated one from the Alexandria database"}, "values": {"plasma_frequency_eV": 3.27, "rms_fermi_velocity_1e5_m_per_s": 2.76, "resistivity_times_mean_free_path_1e-16_ohm_m2": 13.4, "lowest_plasma_frequency_eV": 2.64, "highest_plasma_frequency_eV": 3.96, "resistivity_times_mean_free_path_along_best_axis_1e-16_ohm_m2": 9.35, "resistivity_times_mean_free_path_along_worst_axis_1e-16_ohm_m2": 20.1}, "ground_state": {"method": "r²SCAN", "program": "dft", "energy_above_hull_meV_per_atom": 63, "magnetic_order": "none"}, "notes_on_the_results": {"notes": ["The plasma frequency is 3.96 eV at 3° from a, 3.06 at 5° from the normal to the ab plane and 2.64 at 7° from b, with a root mean square of 3.27. On their own k-mesh, these sums have 0.59 states per eV and atom at the Fermi level.", "The resistivity times λ is 9.35 × 10⁻¹⁶ Ω m² at 3° from a, 14.9 at 2° from the normal to the ab plane and 20.1 at 6° from b, with a harmonic mean of 13.4."]}, "run_times": {"this_property": ["r²SCAN single point with band energies, 7 runs (11 atoms, 420 k-points): from 15 s (bands at 340 k-points) to 26 s (bands at 320 k-points) on 16 vCPUs (AMD EPYC), summing to 2.5 min.", "BoltzTraP2, band interpolation and Boltzmann transport, 3 runs (11 atoms, 8 bands): from 3 s (340 irreducible k-points) to 34 s (2,626 irreducible k-points) on 4 vCPUs (AMD EPYC), summing to 42 s.", "Together these used 43 vCPU-minutes."]}}